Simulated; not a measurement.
{"defect": "interstitial H", "place": "0.0 Å into the SnO from interface 1, SnO(001) under amorphous Al₂O₃", "stack": "amorphous Al₂O₃ on SnO(001)", "series": ["interstitial H in a stack of amorphous Al₂O₃ on SnO(001), by its depth at interface 1, SnO(001) under amorphous Al₂O₃"], "model": "The clean cell has 221 atoms and is 10.7 × 10.7 Å in the plane. It repeats 15 Å of SnO and 13 Å of amorphous Al₂O₃, with no vacuum. The periodic stack has 15 Å of SnO(001), at its own lattice, and 13 Å of amorphous Al₂O₃, with two abrupt interfaces and no hydrogen. The glass was melted and quenched between the crystal's faces, with springs to keep the crystal whole, on the learned potential NEP89, and then annealed on the learned potential PET-MAD, while a restraint kept the layers from polarising along the normal. This one was chosen from 8 that r²SCAN+rVV10 relaxed, by their energies, gaps, built-in fields and odd coordinations. r²SCAN+rVV10 aged it by keeping whichever of 350 local disturbances lowered it, and relaxed its atoms and its period. Every Sn keeps its four O neighbours, and the outer ones' lone pairs face the glass. Three of those bond to Al, at 2.65 to 2.96 Å, and no other bond crosses. The disorder of so small a cell leaves a built-in field of about 0.2 V/nm in the SnO, in r²SCAN+rVV10. It is one model of many possible local structures.", "method": "Plane-wave PAW DFT in our DFT code, with waves that fade out about a cutoff of 510 eV and end at 561, the one k-point (¼, ¼, ¼) and 0.01 eV of Gaussian smearing. The meta-GGA r²SCAN and the screened hybrid HSE06 each relaxed all the atoms, at a fixed lattice. In this stack r²SCAN has rVV10 and HSE06 has D3(BJ), and the others have no dispersion. The learned potential PET-MAD, which knows no charge, relaxed 72 starts near this site and proposed 26 forms. Rough neutral single points, and then the relaxed states' orbitals, suggested which charges could be stable with the Fermi level between about -1.6 and 2.4 eV on HSE06's scale below. No charge past ±4 was tried, nor past ±2 in a cell that differs from the clean one only by an O atom or an added H. r²SCAN relaxed the likeliest forms, and some that were built by rule, with the charge +1, 0 or −1. In each charge that it held, it also relaxed any new form among the lowest two that another learned potential found from those forms and 32 or more distortions. That search had two rounds, whose starts and forms are counted together, repeats included. The second had more and other distortions, and handed up to twice as many forms to r²SCAN. HSE06 relaxed the lowest of them and further starts, with the charge +1, 0 or −1. Each charge's lowest state was then solved again, in every functional, with a free spin and a search for lower electronic states. A charge counts only if it stays at the defect. Its periodic images are removed by this study's own solution of Komsa and Pasquarello's model, with a Gaussian charge and a fitted dipole between layers of calculated permittivity, lined up at the far atoms. As a check, HSE06 relaxed each state again in a cell of twice the area, without that search. A layer's band edges are calculated apart, in the same functional on a k-mesh, and lined up by the potential at its inner atoms. They are the bulk material's, and lack a thin layer's confinement, though a monolayer's are those of the lone sheet. A crystal's have r²SCAN's shift from spin–orbit coupling, which nothing else has, and a glass's lie in the tails of its bands. No energy has vibrations or temperature.", "known_errors": "Against 10 measured levels of dangling bonds at Si and SiC under SiO₂, HSE06 was 0.58 eV off on average (28% of the gap). That failed our check, as it did no better between like cases than predicting no change. On Si its +1/0 levels were on average 0.31 eV too low (28%), and its 0/−1 levels 0.13 eV too high (12%). On SiC those of a C adatom over a second-layer C, which may not be the measured centre, were 2.01 eV too high (62%). Against 46 measured levels of main-group defects in bulk crystals, placed in the middle of such stacks' channels, HSE06 gave a value for 43, and was 0.13 eV off on average (7% of the gap). That missed our marks, but beat predicting no change between like cases. Against 24 measured levels of transition metals placed likewise, HSE06 was 0.18 eV off on average (13% of the gap). That passed our check. Against 9 measured levels in insulators, which are less surely assigned, HSE06 gave a value for 7, and was 0.54 eV off on average (8% of the insulator's calculated gap), mostly too low. That missed our marks, but beat predicting no change between like cases. Against 36 measured valence offsets at insulators, HSE06 was 0.73 eV off on average (36% of their size), mostly too low. That missed our marks, but beat predicting no change between like cases. HSE06's isotropic hyperfine couplings were a median of 22% from 9 measured ones. That missed our marks, but beat predicting no change between like cases. A 4×4 k-mesh moved r²SCAN's formation energies of seven defects by up to 0.03 eV (about 1%) in a stack on Si that is 12 Å wide, and a Si vacancy's by 0.18 eV (about 5%) in one of 11 Å. The search for forms had one round unless the method says two, and it can miss a lower one, above all in a glass. After one round, a harder search put some charge over 0.1 eV lower in r²SCAN in 18 of 70 random defects, by 0.55 eV on average (19% of those formation energies) and up to 1.3. After two, a third round did so in 8 of 50 others, by 0.47 eV on average (23% of those formation energies) and up to 1.0. A state with fewer than two unpaired electrons had our DFT code's light search for lower electronic states, and its standard one lowered none of 180 such states. In 139 defects, VASP's r²SCAN levels on the same structures differed by 0.02 eV on average (0.8% of the first layer's HSE06 gap).", "notes": ["In HSE06 these atoms have left their sites in the clean stack, by up to 1.8 Å: in charge 0, O89. The energies and levels of such a charge include that rearrangement.", "In HSE06's charge 0 the H is no atom or hydride, but still a proton on an anion, and each electron beyond charge +1 lies on the stack's own atoms beside it.", "In charge +1 it lies 2.0 Å into the amorphous Al₂O₃ from interface 1, SnO(001) under amorphous Al₂O₃.", "At a level outside the gap of SnO, one of the two charges would in time give its carrier to those bands. It stays at the defect here, since this thin cell's gap is wider or its own atoms hold it."], "conventions": "Edges, levels and orbitals count from each functional's own valence edge of SnO, where that layer comes nearest to the defect. A formation energy has the Fermi level there, and exchanges atoms with H₂ molecules. Atoms keep their numbers in the clean stack. The near atoms' places count from the defect's centre, with z across the layers. Each is at its periodic image nearest that, so a bond may cross the cell's edge. An IAO charge is an atom's charge in our DFT code's intrinsic atomic orbitals. A distortion includes any shift of whole layers against each other, which so small a cell can exaggerate.", "band_edges_eV": {"HSE06": {"SnO": {"valence": 0.0, "conduction": 0.24}, "amorphous Al₂O₃": {"valence": -2.99, "conduction": 2.45}}, "HISS": {"SnO": {"valence": 0.0, "conduction": 0.4}, "amorphous Al₂O₃": {"valence": -3.59, "conduction": 2.92}}, "TASK": {"SnO": {"valence": 0.0, "conduction": 0.43}, "amorphous Al₂O₃": {"valence": -2.58, "conduction": 3.54}}, "r²SCAN": {"SnO": {"valence": 0.0, "conduction": -0.01}, "amorphous Al₂O₃": {"valence": -2.33, "conduction": 1.96}}, "G₀W₀ from HSE06, in the bulk crystal, on HSE06's scale, with no like correction to the defect's levels": {"known_error": "G₀W₀'s edges aren't shown to be better than the hybrids'. It has no vertex terms or vibrations, its gap of Si is 1.41 eV, or 26% over the 1.12 measured at room temperature, and a start from r²SCAN made seven crystals' gaps 6 to 15% narrower.", "SnO": {"valence": -0.73, "conduction": 0.07}}}, "lowest held charges as the Fermi level rises through the gap of SnO": {"HSE06": ["+1"], "HISS": ["+1"], "TASK": ["+1"], "r²SCAN": ["+1"]}, "charge_transition_levels": [{"charges": "+1/0", "eV": {"HSE06": 2.28, "HISS": 2.58, "TASK": 1.73, "r²SCAN": 2.08}, "against SnO": {"over the conduction edge": ["HSE06", "HISS", "TASK", "r²SCAN"]}, "in_HSE06": {"both_charges_can_be_the_lowest": false, "mass_weighted_distortion_angstrom_root_u": 13.3, "that without the shift of the whole SnO against the rest": 11.5, "note": "The two charges differ in their bonds, so the distortion and any relaxation energy include that rebonding, which may have a barrier.", "from the edges of SnO, eV": {"over_valence": 2.28, "under_conduction": -2.04}, "from the edges of amorphous Al₂O₃, eV": {"over_valence": 5.27, "under_conduction": 0.17}, "eV in a cell of twice the area": 2.24}}, {"charges": "+1/−1", "eV": {"HSE06": 1.25, "HISS": 1.3, "TASK": 0.86, "r²SCAN": 1.04}, "against SnO": {"over the conduction edge": ["HSE06", "HISS", "TASK", "r²SCAN"]}, "in_HSE06": {"both_charges_can_be_the_lowest": true, "mass_weighted_distortion_angstrom_root_u": 12.2, "note": "The two charges differ in their bonds, so the distortion and any relaxation energy include that rebonding, which may have a barrier.", "from the edges of SnO, eV": {"over_valence": 1.25, "under_conduction": -1.01}, "from the edges of amorphous Al₂O₃, eV": {"over_valence": 4.24, "under_conduction": 1.2}, "eV in a cell of twice the area": 1.26}}, {"charges": "0/−1", "eV": {"HSE06": 0.22, "HISS": 0.02, "TASK": -0.01, "r²SCAN": 0.0}, "against SnO": {"in the gap": ["HSE06", "HISS"], "over the conduction edge": ["r²SCAN"], "under the valence edge": ["TASK"]}, "in_HSE06": {"both_charges_can_be_the_lowest": false, "mass_weighted_distortion_angstrom_root_u": 14.5, "note": "The two charges differ in their bonds, so the distortion and any relaxation energy include that rebonding, which may have a barrier.", "from the edges of SnO, eV": {"over_valence": 0.22, "under_conduction": 0.02}, "from the edges of amorphous Al₂O₃, eV": {"over_valence": 3.21, "under_conduction": 2.23}, "eV in a cell of twice the area": 0.27}}], "U = E(q+1) + E(q−1) − 2E(q), in eV, by q": {"0": {"HSE06": -2.06, "HISS": -2.56, "TASK": -1.73, "r²SCAN": -2.08}}, "charge_states": [{"charge": "+1", "formation_energy_eV": {"HSE06": -1.35, "HISS": -1.42, "r²SCAN": -1.07}, "in_HSE06": {"net_spin_moment_mu_B": 0, "atoms": [{"atom": "H222", "bonds_angstrom": {"O200": 0.975}, "iao_charge": 0.42}], "new_bonds_angstrom": {"O200–H222": 0.98}, "largest_move_of_a_host_atom_angstrom": {"within 5 Å": 0.26, "beyond": 0.08}, "included_correction_for_periodic_images_eV": 0.09, "near_atoms_angstrom": {"H222": [-0.77, 0.24, 2.06], "O200": [0.06, 0.45, 2.52], "Sn44": [-1.07, -1.66, -1.7], "Sn43": [1.77, 0.98, -1.71], "O89": [0.39, -0.34, -2.78], "O174": [-2.82, 0.05, 1.86], "Al139": [1.44, -0.56, 3.17], "O84": [0.47, 2.34, -2.83], "O86": [-2.27, -0.36, -2.98], "O206": [3.05, -0.49, 2.32], "Sn47": [-3.55, 0.94, -1.78], "Sn46": [-0.98, 3.66, -1.65], "O83": [0.18, -3.02, -2.84], "Al119": [0.15, 1.74, 3.86], "Sn37": [-0.89, 1.0, -4.03], "O96": [3.07, -0.37, -2.92], "O68": [-2.22, 2.33, -2.9]}}, "change of HSE06's formation energy in a cell of twice the area, eV": -0.01, "higher_forms_without_the_electronic_search": {"r²SCAN": [{"eV_higher": 0.3, "net_spin_moment_mu_B": 0, "new_bonds_angstrom": {"O174–H222": 1.0}, "broken_bonds_angstrom": {"Al99–O209": 2.85}}, {"eV_higher": 0.35, "net_spin_moment_mu_B": 0, "new_bonds_angstrom": {"O174–H222": 1.0}}, {"eV_higher": 0.65, "net_spin_moment_mu_B": 0, "new_bonds_angstrom": {"O209–H222": 0.97}, "broken_bonds_angstrom": {"Al99–O209": 3.03, "Al119–O160": 2.53}}, {"eV_higher": 1.59, "net_spin_moment_mu_B": 0, "new_bonds_angstrom": {"O89–H222": 0.98}, "broken_bonds_angstrom": {"Sn34–O89": 3.48, "Sn37–O89": 3.39}}, {"eV_higher": 1.8, "net_spin_moment_mu_B": 0, "new_bonds_angstrom": {"Sn44–H222": 1.71}}, {"eV_higher": 1.83, "net_spin_moment_mu_B": 0, "new_bonds_angstrom": {"Sn47–H222": 1.71}}]}}, {"charge": "0", "formation_energy_eV": {"HSE06": 0.94, "HISS": 1.16, "r²SCAN": 1.0}, "in_HSE06": {"net_spin_moment_mu_B": 1, "atoms": [{"atom": "H222", "bonds_angstrom": {"O89": 0.975}, "iao_charge": 0.39}, {"atom": "Sn37", "bonds_angstrom": {"O68": 2.185, "O86": 2.275, "O84": 2.293}, "bond_angles_degrees": [74.7, 75.7, 118.9], "iao_charge": 0.62, "iao_charge_in_the_clean_stack": 0.83}, {"atom": "Sn34", "bonds_angstrom": {"O88": 2.187, "O96": 2.26, "O83": 2.267}, "bond_angles_degrees": [74.1, 76.0, 116.0], "iao_charge": 0.63, "iao_charge_in_the_clean_stack": 0.83}, {"atom": "O89", "bonds_angstrom": {"H222": 0.975, "Sn43": 2.219, "Sn44": 2.243}, "bond_angles_degrees": [100.3, 102.2, 157.3], "iao_charge": -0.83, "iao_charge_in_the_clean_stack": -0.84}], "new_bonds_angstrom": {"O89–H222": 0.97}, "broken_bonds_angstrom": {"Sn34–O89": 3.48, "Sn37–O89": 3.33}, "largest_move_of_a_host_atom_angstrom": {"within 5 Å": 1.83, "beyond": 0.28}, "hirshfeld_spins": {"Sn37": 0.26, "Sn34": 0.25, "Sn29": 0.04}, "hyperfine_couplings_MHz": [{"atom": "Sn29", "isotope": "Sn-119", "isotropic": -953.4, "principal_values": [-981.6, -944.6, -933.8]}, {"atom": "Sn37", "isotope": "Sn-119", "isotropic": 593.4, "principal_values": [101.9, 831.5, 846.8]}, {"atom": "Sn30", "isotope": "Sn-119", "isotropic": -813.6, "principal_values": [-839.6, -805.4, -795.8]}, {"atom": "Sn31", "isotope": "Sn-119", "isotropic": -793.8, "principal_values": [-818.7, -786.2, -776.5]}], "localised_orbitals": [{"eV": 0.36, "spin": "up", "filling": 1.0, "share_on_the_near_atoms": 0.33, "largest_shares": {"Sn37": 0.2, "Sn34": 0.19, "Sn29": 0.04, "Sn30": 0.04}}], "included_correction_for_periodic_images_eV": 0.0, "near_atoms_angstrom": {"H222": [0.0, 0.0, 0.0], "O89": [0.13, -0.18, -0.95], "O200": [0.34, 0.53, 2.33], "Sn43": [1.81, 1.21, -1.39], "Sn44": [-1.36, -1.81, -1.33], "O174": [-2.9, -0.02, 1.74], "Al139": [1.48, -0.53, 3.08], "O84": [0.5, 2.27, -2.74], "O86": [-2.29, -0.5, -2.82], "O83": [0.01, -2.84, -2.64], "O96": [2.8, -0.21, -2.73], "O206": [3.15, -0.52, 2.3], "Al119": [0.23, 1.64, 3.69], "Sn46": [-1.04, 3.6, -1.55], "Sn47": [-3.59, 0.92, -1.73], "Sn37": [-0.88, 0.89, -3.94], "O68": [-2.22, 2.24, -2.87], "Sn34": [1.4, -1.55, -3.89], "O88": [2.69, -2.94, -2.8]}}, "change of HSE06's formation energy in a cell of twice the area, eV": -0.05, "higher_forms_without_the_electronic_search": {"r²SCAN": [{"eV_higher": 0.6, "net_spin_moment_mu_B": 1, "new_bonds_angstrom": {"Sn44–H222": 1.87}}]}}, {"charge": "−1", "formation_energy_eV": {"HSE06": 1.16, "HISS": 1.18, "r²SCAN": 1.0}, "in_HSE06": {"net_spin_moment_mu_B": 0, "atoms": [{"atom": "H222", "bonds_angstrom": {"Sn43": 1.823}, "iao_charge": -0.2}, {"atom": "Sn43", "bonds_angstrom": {"H222": 1.823, "O89": 2.167, "O84": 2.176}, "bond_angles_degrees": [78.9, 82.3, 83.0], "iao_charge": 0.64, "iao_charge_in_the_clean_stack": 0.92}, {"atom": "O94", "bonds_angstrom": {"Sn42": 2.008, "Sn33": 2.105, "Sn36": 2.172}, "bond_angles_degrees": [106.4, 112.3, 129.3], "iao_charge": -0.87, "iao_charge_in_the_clean_stack": -0.85}, {"atom": "O96", "bonds_angstrom": {"Sn41": 2.079, "Sn33": 2.098, "Sn34": 2.119}, "bond_angles_degrees": [111.5, 111.7, 128.2], "iao_charge": -0.87, "iao_charge_in_the_clean_stack": -0.84}], "new_bonds_angstrom": {"Sn43–H222": 1.82}, "broken_bonds_angstrom": {"Sn43–O94": 3.3, "Sn43–O96": 3.3}, "largest_move_of_a_host_atom_angstrom": {"within 5 Å": 0.94, "beyond": 0.16}, "included_correction_for_periodic_images_eV": -0.06, "near_atoms_angstrom": {"H222": [-0.73, 1.06, -0.7], "Sn43": [1.04, 0.99, -1.09], "O200": [0.33, 0.55, 2.39], "Sn44": [-1.17, -1.68, -1.64], "O89": [0.38, -0.38, -2.63], "O174": [-2.93, -0.01, 1.8], "Al139": [1.46, -0.51, 3.11], "O84": [0.45, 2.38, -2.66], "O86": [-2.26, -0.33, -2.99], "O206": [3.14, -0.52, 2.34], "Sn47": [-3.51, 0.98, -1.76], "Al119": [0.22, 1.65, 3.74], "O83": [0.04, -3.04, -2.8], "Sn37": [-0.84, 1.01, -3.94], "Sn46": [-1.07, 3.7, -1.61], "O68": [-2.21, 2.37, -2.94], "O96": [3.2, -0.51, -3.09], "Sn34": [1.6, -1.63, -3.91], "Sn41": [4.28, -1.61, -1.69], "O94": [3.24, 2.41, -3.1], "Sn36": [1.64, 3.62, -3.91], "Sn42": [4.35, 3.62, -1.95], "Sn33": [4.4, 0.92, -4.04]}}, "change of HSE06's formation energy in a cell of twice the area, eV": 0.0, "higher_forms_without_the_electronic_search": {"r²SCAN": [{"eV_higher": 0.13, "net_spin_moment_mu_B": 0, "new_bonds_angstrom": {"Sn44–H222": 1.83}, "broken_bonds_angstrom": {"Sn44–O83": 3.21, "Sn44–O87": 3.27}}, {"eV_higher": 0.28, "net_spin_moment_mu_B": 0, "new_bonds_angstrom": {"Sn47–H222": 2.04, "Al134–H222": 1.78}, "broken_bonds_angstrom": {"Sn47–O68": 2.71, "Sn47–O81": 2.64}}, {"eV_higher": 0.33, "net_spin_moment_mu_B": 0, "new_bonds_angstrom": {"Sn47–H222": 1.84}, "broken_bonds_angstrom": {"Sn47–O70": 3.04, "Sn47–O81": 3.18}}, {"eV_higher": 0.58, "net_spin_moment_mu_B": 0, "new_bonds_angstrom": {"Al130–H222": 1.71}, "broken_bonds_angstrom": {"Al130–O203": 3.06}}]}}], "agreement_of_the_functionals": {"formation_energies_of_one_sign": "3 of 3"}, "run_times": ["r²SCAN relaxation in our DFT code (221 atoms): 80 s on 16 vCPUs (AMD EPYC).", "search of the defect's forms with the learned potential PET-MAD, 2 runs (222 atoms): 362 to 409 s each on 16 vCPUs (AMD EPYC).", "r²SCAN single point with a search for lower states in our DFT code (221 atoms): 106 s on 16 vCPUs (AMD EPYC).", "r²SCAN rough single points on the proposed forms in our DFT code, 4 runs (222 atoms): 34 to 274 s each on 16 vCPUs (AMD EPYC 9755, Intel Xeon Platinum 8175M).", "r²SCAN relaxation in our DFT code, 27 runs (221 to 222 atoms): 13 to 22 s each on one H100.", "relaxations with a learned potential, and not DFT, 6 runs (222 atoms): 9 to 18 s each on one shared H100.", "r²SCAN single point with a search for lower states in our DFT code, 4 runs (222 atoms): 12 to 14 s each on one H100.", "HSE06 relaxation in our DFT code (221 atoms): 338 s on 16 vCPUs (AMD EPYC).", "HSE06 single point with a search for lower states in our DFT code (221 atoms): 36 s on one H200.", "HSE06 relaxation in our DFT code, 7 runs (222 to 443 atoms): 19 to 93 s each on one H100.", "HSE06 single point with a search for lower states in our DFT code, 4 runs (222 atoms): 36 to 39 s each on one H100.", "HISS single point with a search for lower states in our DFT code, 3 runs (222 atoms): 50 to 51 s each on one H100.", "HISS single point with a search for lower states in our DFT code (221 atoms): 60 s on one H200.", "TASK single point with a search for lower states in our DFT code, 3 runs (222 atoms): 12 to 14 s each on one H100.", "TASK single point with a search for lower states in our DFT code (221 atoms): 124 s on 16 vCPUs (AMD EPYC)."]}